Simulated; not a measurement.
{"formula": "LiTlUTe3", "space_group": "Cmcm", "property": "band gap", "method": {"name": "HSE06, without phonons or spin–orbit coupling", "program": "dft", "known_error": "We have no test on such magnets, and in our tests on four magnetic dioxides of actinides HSE06 missed the measured gap by 0.3 eV on average."}, "notes": ["Whether the gap is direct is judged in the zone of the magnetic cell, which is twice as large as the crystal's primitive cell and folds its bands.", "Spin–orbit coupling, which is left out, splits a partly filled f shell, and may change this gap markedly.", "The remaining notes are on the crystal's structure and ground state.", "A partly filled 5f shell has several states in r²SCAN, and a calculation can end in one that is up to 0.1 eV per atom above the lowest, with another gap and another ranking of the magnetic orders.", "The ground state's moments on uranium are the spins alone, without the orbital moments that spin–orbit coupling brings. The real moments on uranium, and their order, may be quite different, or they may vanish.", "r²SCAN+rVV10 can choose the wrong magnetic order, or give one to a crystal that really has none."], "caution": "The crystal's structure or ground state is in some doubt; see the notes after the results.", "values": {"band_gap_eV": 1.59, "gap_type": "direct", "least_direct_gap_eV": 1.59, "band_gap_with_spin_orbit_eV": null}, "structure": {"cell": {"a": 4.503, "b": 14.655, "c": 11.644}, "sites": [["Li", "4c", 0, 0.4631, 0.25], ["Tl", "4c", 0, 0.7462, 0.25], ["U", "4a", 0, 0, 0], ["Te", "4c", 0, 0.0698, 0.25], ["Te", "8f", 0, 0.3637, 0.0516]], "relaxed_in": "r²SCAN+rVV10", "starting_structure": "a calculated one from the Open Quantum Materials Database"}, "ground_state": {"method": "r²SCAN+rVV10", "program": "dft", "energy_above_hull_meV_per_atom": 32, "band_gap_eV": 0.61, "band_gap_with_spin_orbit_eV": 0.43, "magnetic_order": "antiferromagnetic"}, "notes_on_the_results": {"notes": ["HSE06 with spin–orbit coupling isn't set up here for magnets. The change that the coupling makes in r²SCAN+rVV10 would leave a gap of 1.41 eV, but what it does to this partly filled shell there needn't hold in HSE06.", "The remaining notes are on the crystal's structure and ground state.", "In its magnetic order, a distortion shifts atoms by up to 0.01 Å, which is averaged out in the structure that is given.", "The ground state's band edges weren't searched for again with spin–orbit coupling, so its gap with that may be too wide."]}, "run_times": {"this_property": ["HSE06 single point with band energies, 2 runs (24 atoms, 12 k-points, bands at 6 k-points, spin-polarised): 69 to 89 min each on 32 vCPUs (Intel Xeon).", "PBEsol+U single point, 2 runs (24 atoms, 4 k-points, spin-polarised): 46 s to 17 min each on 4 vCPUs (Intel Xeon).", "PBEsol+U search for the lowest filling of the orbitals (24 atoms, 4 k-points, spin-polarised, light settings): 20 min on 4 vCPUs (Intel Xeon).", "Together these used 87 vCPU-hours."]}}